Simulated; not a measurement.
{"series": "Guests making the same hops into vacancies of amorphous Zr₄₁Si₁₁N₄₈, in which only the guest changes", "guest": "Rh", "host": "amorphous Zr₄₁Si₁₁N₄₈", "what": "One Rh atom on a site of Zr, hopping into a vacancy of that site's element beside it. A real glass needn't diffuse by vacancies, which can close up, above all when it's warm.", "method": "Plane-wave PAW DFT in our DFT code, in neutral cells at the host's own lattice, with a Gaussian smearing of 0.1 eV and no vibrational terms. r²SCAN relaxed the atoms to about 0.025 eV/Å, and ran climbing-image elastic bands to 0.06, at the one k-point (¼, ¼, ¼) and without the program's default test that a top has only one unstable direction. Its energies are single points with a search for lower electronic states, on a shifted 2×2×2 mesh, with a smooth cutoff centred on 510 eV, and are extrapolated to no smearing. PBEsol and RPBE have the same structures, scaled to the host's volume in that functional, with no relaxation or search of their own, so a very low barrier can come out negative. They start from r²SCAN's state, or for a foreign guest from V to Ni afresh, with a moment on it.", "search": "The learned potential PET-MAD-S 1.6 tried 24 random vacancies, each with up to three of its nearest like atoms. 19 stayed open at both ends of a hop with a barrier, and each took its easiest such hop. r²SCAN ran 11 of them for the host's own atom, and these are among those that it confirmed. So they aren't a fair sample of all its sites, and probably favour that atom over a guest. A guest starts from that atom's band. The potential also relaxed three bowed paths for it, and r²SCAN ran the lowest that went another way, if that was about as low. Other neighbours' hops, and the vacancy's way back round the guest, weren't tried.", "definitions": "The substitution energy is that of exchanging a host atom for the guest, with both elements as reservoirs. It and the binding count from any lower state to which the host relaxed once its atom was put back (host_settled_by_eV). A vacancy's formation energy is against its own element too. The binding is positive where the guest makes the vacancy cheaper to form. The barrier is the path's top over its start. The activation over the host's own atom is the guest's barrier, less that atom's on the same hop and less the binding. An element's reference is its crystal, relaxed in each functional: face-centred cubic Rh; hexagonal close-packed Zr. A rate is (kT/h) exp(−barrier/kT), with that prefactor assumed, for a guest that is already at the start. It ignores the hop back, and so is no rate of diffusion. Neighbours lie within 0.45 Å of the sum of the two covalent radii. Charges and volumes are Bader's, and are null where the program warned of unstable basins at or beside the guest, and for Be, whose charges proved erratic. Moments are Hirshfeld's, and in a host that is otherwise no magnet a small one on the cell alone may be an artefact. atoms_near lists those within 3.6 Å of the guest, by their x, y and z from it in Å. band is at the one k-point, and gives each image's distance of the guest from its start in Å, and its energy in eV. Of the other bands, an unfinished one was usually stopped as too high, so its top is no saddle, and one to no well ends under 0.05 eV below its top. band's_warnings are the program's own codes. estimated_change_at_a_relaxed_volume_eV comes from the pressures and the bulk modulus, and isn't included in any value.", "lab_check": "This sort of host hasn't been checked. In metallic glasses, changes between guests in the main method's mean activation over the host's own atom missed those in measured activation energies of diffusion by 105% of their size.", "known_errors": "Sites differ, and one guest's barriers in one host scatter by a median 60% of their mean. A missed path leaves a barrier too high. Twice as many bowed paths from another seed moved 48 barriers by a mean of 0.000 eV (0.0% of their mean size). Going from the one k-point to the mesh moved 1309 barriers of voids and vacancies by a mean of 0.05 eV (5% of their mean size), and a 3×3×3 mesh then moved 16 voids' barriers by a mean of 0.02 eV (1% of their mean size). VASP's r²SCAN, on the same structures, differed from 23 barriers by a mean of 0.005 eV (0.5% of their mean size). The test of a top's order left 13 voids' barriers unchanged, 12 of them in metallic glasses. Three more, in trial cells of nitrides, gave no comparison, as the repeat found a lower start. No larger cell was tried.", "the_host": {"cells": "3 periodic cells with no surface, chosen from four or five for a low energy and no strong Bragg peak, though so small a cell can be partly ordered or demixed. Learned potentials quenched them from the melt (NEP89, under 1 GPa, at about 100 and 500 K/ps; PET-MAD-S 1.6 at about 200 K/ps), with springs to keep hot anions from pairing. The learned PET-MAD-S 1.6 annealed each briefly and kept whichever of 430 or more local disturbances, swaps of unlike atoms among them, lowered it, and r²SCAN relaxed it to about zero stress. Such a glass can still settle further, and a deposited film can be more porous, less pure or crystalline.", "atoms_in_a_cell": {"N": 54, "Si": 12, "Zr": 46}, "in_r²SCAN_without_spin": {"density_g_cm3": 5.44, "one_cell's_rough_bulk_modulus_GPa": 140, "states_at_the_Fermi_level_per_eV_and_atom": 0.15}}, "over_the_hops": {"on_Zr_sites": {"substitution_energy_eV": {"count": 4, "mean": {"r²SCAN": 2.8, "PBEsol": 3.06, "RPBE": 2.6}, "r²SCAN's_range": [0.98, 4.79], "r²SCAN's_standard_error": 0.78, "methods'_agreement_beyond_0.05_eV": {"on_each_member's_sign": {"agree": 4, "disagree": 0}, "on_each_pair's_order": {"agree": 5, "disagree": 0, "too_close_to_tell": 1}}}, "binding_to_the_vacancy_eV": {"count": 2, "mean": {"r²SCAN": -1.23, "PBEsol": -1.12, "RPBE": -0.97}, "r²SCAN's_range": [-1.27, -1.2], "r²SCAN's_standard_error": 0.04, "methods'_agreement_beyond_0.05_eV": {"on_each_member's_sign": {"agree": 2, "disagree": 0}, "on_each_pair's_order": {"agree": 1, "disagree": 0}}}, "barrier_eV": {"count": 4, "mean": {"r²SCAN": 1.25, "PBEsol": 1.24, "RPBE": 1.16}, "r²SCAN's_range": [0.21], "r²SCAN's_standard_error": 0.56, "methods'_agreement_beyond_0.05_eV": {"on_each_member's_sign": {"agree": 4, "disagree": 0}, "on_each_pair's_order": {"agree": 5, "disagree": 0, "too_close_to_tell": 1}}}, "activation_over_the_host's_own_atom_eV": {"count": 2, "mean": {"r²SCAN": 0.19, "PBEsol": -0.16, "RPBE": 0.01}, "r²SCAN's_range": [-0.97, 1.35], "r²SCAN's_standard_error": 1.16, "methods'_agreement_beyond_0.05_eV": {"on_each_member's_sign": {"agree": 2, "disagree": 0}, "on_each_pair's_order": {"agree": 1, "disagree": 0}}}}}, "hops": [{"hop": 1, "cell": 1, "between_sites_of": "Zr", "doubts": ["Some of these results are doubtful; see the notes after them."], "barrier_eV": {"r²SCAN": 0.38, "PBEsol": 0.33, "RPBE": 0.4}, "substitution_energy_eV": {"r²SCAN": 2.69, "PBEsol": 2.75, "RPBE": 2.44}, "binding_to_the_vacancy_eV": {"r²SCAN": -1.27, "PBEsol": -1.15, "RPBE": -1.05}, "activation_over_the_host's_own_atom_eV": {"r²SCAN": -0.97, "PBEsol": -1.29, "RPBE": -1.06}, "barrier_of_the_host's_own_atom_eV": {"r²SCAN": 2.61, "PBEsol": 2.78, "RPBE": 2.51}, "vacancy's_formation_energy_with_no_guest_eV": {"r²SCAN": 1.91, "PBEsol": 2.04, "RPBE": 1.53}, "log10_of_the_hop's_rate_per_s": {"100 °C": {"r²SCAN": 7.8, "PBEsol": 8.4, "RPBE": 7.5, "spread": 0.9}, "400 °C": {"r²SCAN": 10.3, "PBEsol": 10.6, "RPBE": 10.1, "spread": 0.5}}, "in_r²SCAN": {"with_no_vacancy": {"distance_from_the_site_Å": 1.0, "neighbours": {"N": {"count": 3, "shortest_Å": 2.07, "mean_Å": 2.15}, "Si": {"count": 1, "shortest_Å": 2.56, "mean_Å": 2.56}, "Zr": {"count": 7, "shortest_Å": 2.8, "mean_Å": 3.18}}, "charge_e": -0.29, "volume_Å³": 21.2, "moment_μB": 0.0}, "at_the_start": {"neighbours": {"N": {"count": 3, "shortest_Å": 2.06, "mean_Å": 2.1}, "Si": {"count": 1, "shortest_Å": 2.36, "mean_Å": 2.36}, "Zr": {"count": 6, "shortest_Å": 2.9, "mean_Å": 3.3}}, "charge_e": 0.05, "volume_Å³": 20.6, "moment_μB": 0.0, "atoms_near": "N 0.94 -1.82 -0.27; N 0.96 1.62 -0.91; N -0.88 -0.56 1.89; Si -1.95 -1.09 -0.76; Zr -0.27 -2.54 1.36; N -2.60 1.69 0.51; Zr 1.95 2.56 0.57; Zr -1.81 1.37 2.38; Zr 2.16 1.08 -2.41; Zr -0.16 -2.93 -1.76; Zr -1.19 0.19 -3.28"}, "at_the_top": {"neighbours": {"N": {"count": 3, "shortest_Å": 2.05, "mean_Å": 2.12}, "Si": {"count": 1, "shortest_Å": 2.38, "mean_Å": 2.38}, "Zr": {"count": 5, "shortest_Å": 2.82, "mean_Å": 3.23}}, "charge_e": 0.09, "volume_Å³": 20.3, "moment_μB": 0.4, "cell's_moment_μB": 0.6, "moment's_size_in_each_method_μB": {"r²SCAN": 0.4, "PBEsol": 0.0, "RPBE": 0.0}, "atoms_near": "N 1.53 0.94 -0.99; N -1.81 0.93 0.45; N -0.30 -1.23 1.84; Si -1.33 -1.81 -0.78; Zr -1.21 0.64 2.47; N 1.60 -2.65 -0.31; Zr 2.66 1.75 0.53; Zr -3.00 0.43 -1.20; Zr -0.55 -0.49 -3.27; Zr 0.38 -3.21 1.29; Si -0.13 3.23 1.46"}, "moving_most_across_the_top": "the guest", "jump_Å": 3.55, "neighbours_left_behind": 8, "other_atoms_that_moved_over_1_Å": [], "band": [[0.0, 0.0], [0.5, 0.13], [1.0, 0.4], [1.5, -0.26], [1.9, -0.34], [2.3, -0.27], [2.8, -0.32], [2.8, -0.7], [3.4, -0.67], [3.5, -0.53], [3.5, -0.17]], "band's_warnings": ["neb_end_point"], "other_bands'_tops_eV": ["0.40"], "moved_with_spin": false, "rise_in_the_cell's_pressure_from_start_to_top_GPa": -0.32, "estimated_change_at_a_relaxed_volume_eV": {"barrier": -0.01}}, "notes_on_the_results": {"doubts": ["Between its ends the band dips 0.5 eV below both, so the barrier isn't that of leaving the lowest state on the way."]}}, {"hop": 2, "cell": 2, "between_sites_of": "Zr", "barrier_eV": {"r²SCAN": 2.2, "PBEsol": 2.09, "RPBE": 1.97}, "end_over_start_eV": {"r²SCAN": 2.06, "PBEsol": 2.01, "RPBE": 1.88}, "substitution_energy_eV": {"r²SCAN": 2.73, "PBEsol": 3.11, "RPBE": 2.6}, "binding_to_the_vacancy_eV": {"r²SCAN": -1.2, "PBEsol": -1.08, "RPBE": -0.89}, "activation_over_the_host's_own_atom_eV": {"r²SCAN": 1.35, "PBEsol": 0.98, "RPBE": 1.07}, "barrier_of_the_host's_own_atom_eV": {"r²SCAN": 2.05, "PBEsol": 2.2, "RPBE": 1.78}, "vacancy's_formation_energy_with_no_guest_eV": {"r²SCAN": 2.21, "PBEsol": 2.77, "RPBE": 2.02}, "log10_of_the_hop's_rate_per_s": {"100 °C": {"r²SCAN": -16.8, "PBEsol": -15.4, "RPBE": -13.7, "spread": 3.1}, "400 °C": {"r²SCAN": -3.3, "PBEsol": -2.5, "RPBE": -1.6, "spread": 1.7}}, "in_r²SCAN": {"with_no_vacancy": {"distance_from_the_site_Å": 0.8, "neighbours": {"N": {"count": 3, "shortest_Å": 2.1, "mean_Å": 2.21}, "Si": {"count": 1, "shortest_Å": 2.28, "mean_Å": 2.28}, "Zr": {"count": 6, "shortest_Å": 2.8, "mean_Å": 3.06}}, "charge_e": -0.33, "volume_Å³": 18.5, "moment_μB": 0.0}, "at_the_start": {"neighbours": {"N": {"count": 3, "shortest_Å": 2.04, "mean_Å": 2.17}, "Si": {"count": 1, "shortest_Å": 2.28, "mean_Å": 2.28}, "Zr": {"count": 7, "shortest_Å": 2.84, "mean_Å": 3.17}}, "charge_e": -0.23, "volume_Å³": 19.1, "moment_μB": 0.0, "cell's_moment_μB": 0.6, "atoms_near": "N 1.62 -1.21 -0.27; N -1.01 1.82 0.31; Si -1.66 -0.89 -1.28; N 0.24 -0.57 2.28; N 1.53 1.74 -1.60; Zr -0.67 2.07 -1.83; N 2.46 1.13 1.39; Zr 0.61 -2.67 -1.36; Zr -0.48 1.29 2.76; Zr 2.27 -0.81 2.01; Zr -2.95 0.94 0.59; Zr 1.73 -0.04 -2.80"}, "at_the_top": {"neighbours": {"N": {"count": 3, "shortest_Å": 2.09, "mean_Å": 2.14}, "Si": {"count": 1, "shortest_Å": 2.93, "mean_Å": 2.93}, "Zr": {"count": 6, "shortest_Å": 2.85, "mean_Å": 3.15}}, "charge_e": 0.37, "volume_Å³": 18.1, "moment_μB": 0.0, "cell's_moment_μB": 0.8}, "moving_most_across_the_top": "the guest", "at_the_end": {"neighbours": {"N": {"count": 4, "shortest_Å": 2.06, "mean_Å": 2.2}, "Zr": {"count": 6, "shortest_Å": 2.84, "mean_Å": 3.13}}, "charge_e": 0.41, "volume_Å³": 18.0, "moment_μB": 0.0, "cell's_moment_μB": 0.9}, "jump_Å": 2.64, "neighbours_left_behind": 7, "other_atoms_that_moved_over_1_Å": [], "band": [[0.0, 0.0], [0.1, 0.27], [0.3, 0.84], [0.9, 1.49], [1.6, 1.62], [2.1, 0.98], [2.2, 1.18], [1.9, 1.67], [2.4, 2.22], [2.6, 2.14]], "other_bands'_tops_eV": ["2.22"], "moved_with_spin": false, "rise_in_the_cell's_pressure_from_start_to_top_GPa": 0.39, "estimated_change_at_a_relaxed_volume_eV": {"barrier": 0.0}}}, {"hop": 3, "cell": 2, "between_sites_of": "Zr", "left_the_site": "With no vacancy beside it, the guest slid 2.3 Å off the site.", "no_binding": "The guest's places with and without the vacancy are 2.8 Å apart, so the difference between two sites would count as binding.", "doubts": ["At the start, the guest lies over 1 Å from its place in the hop of the host's own atom."], "barrier_eV": {"r²SCAN": 0.21, "PBEsol": 0.08, "RPBE": 0.15}, "end_over_start_eV": {"r²SCAN": 0.03, "PBEsol": -0.17, "RPBE": 0.01}, "substitution_energy_eV": {"r²SCAN": 0.98, "PBEsol": 1.58, "RPBE": 0.93}, "barrier_of_the_host's_own_atom_eV": {"r²SCAN": 0.39, "PBEsol": 0.32, "RPBE": 0.45}, "vacancy's_formation_energy_with_no_guest_eV": {"r²SCAN": 4.47, "PBEsol": 4.95, "RPBE": 3.87}, "log10_of_the_hop's_rate_per_s": {"100 °C": {"r²SCAN": 10.1, "PBEsol": 11.9, "RPBE": 10.8, "spread": 1.8}, "400 °C": {"r²SCAN": 11.6, "PBEsol": 12.6, "RPBE": 12.0, "spread": 1.0}}, "in_r²SCAN": {"with_no_vacancy": {"distance_from_the_site_Å": 2.3, "neighbours": {"N": {"count": 1, "shortest_Å": 2.3, "mean_Å": 2.3}, "Si": {"count": 3, "shortest_Å": 2.33, "mean_Å": 2.44}, "Zr": {"count": 5, "shortest_Å": 2.87, "mean_Å": 3.1}}, "charge_e": -0.87, "volume_Å³": 21.5, "moment_μB": 0.0}, "at_the_start": {"neighbours": {"N": {"count": 3, "shortest_Å": 2.01, "mean_Å": 2.03}, "Zr": {"count": 5, "shortest_Å": 2.65, "mean_Å": 3.06}}, "charge_e": 0.26, "volume_Å³": 20.6, "moment_μB": 0.0}, "at_the_top": {"neighbours": {"N": {"count": 3, "shortest_Å": 1.99, "mean_Å": 2.0}, "Zr": {"count": 6, "shortest_Å": 2.89, "mean_Å": 3.21}}, "charge_e": 0.39, "volume_Å³": 20.8, "moment_μB": 0.0, "atoms_near": "N 1.41 -1.40 0.18; N -0.14 1.03 1.70; N 0.12 -0.28 -2.00; Zr 2.06 -0.27 2.01; Zr -1.89 0.73 -2.26; N -2.87 -0.42 -0.91; Zr 2.85 -0.62 -1.10; Zr 0.38 -3.15 -0.39; Zr -0.90 -0.07 3.29; N 3.22 1.32 0.41; N -2.33 -1.37 2.29"}, "moving_most_across_the_top": "the guest", "at_the_end": {"neighbours": {"N": {"count": 4, "shortest_Å": 2.0, "mean_Å": 2.14}, "Zr": {"count": 6, "shortest_Å": 2.85, "mean_Å": 3.23}}, "charge_e": 0.48, "volume_Å³": 19.1, "moment_μB": 0.0}, "jump_Å": 1.07, "neighbours_left_behind": 1, "other_atoms_that_moved_over_1_Å": [], "band": [[0.0, 0.0], [0.0, 0.01], [0.0, 0.0], [0.0, -0.01], [0.2, 0.09], [0.4, 0.15], [0.5, 0.2], [0.6, 0.21], [0.8, 0.17], [0.9, 0.08], [1.1, 0.03]], "band's_warnings": ["neb_end_point"], "moved_with_spin": false, "rise_in_the_cell's_pressure_from_start_to_top_GPa": -0.38, "estimated_change_at_a_relaxed_volume_eV": {"barrier": 0.02}}, "notes_on_the_results": {"doubts": ["At the end, a host atom lies over 1 Å from its place in the hop of the host's own atom."]}}, {"hop": 4, "cell": 3, "between_sites_of": "Zr", "no_binding": "The guest's places with and without the vacancy are 1.7 Å apart, so the difference between two sites might count as binding.", "doubts": ["At the start, the guest lies over 1 Å from its place in the hop of the host's own atom."], "barrier_eV": {"PBEsol": 2.46, "RPBE": 2.13}, "end_over_start_eV": {"r²SCAN": 1.24, "PBEsol": 1.4, "RPBE": 1.26}, "substitution_energy_eV": {"r²SCAN": 4.79, "PBEsol": 4.81, "RPBE": 4.41}, "barrier_of_the_host's_own_atom_eV": {"r²SCAN": 2.83, "PBEsol": 2.83, "RPBE": 2.58}, "vacancy's_formation_energy_with_no_guest_eV": {"r²SCAN": 5.22, "PBEsol": 5.4, "RPBE": 4.23}, "log10_of_the_hop's_rate_per_s": {"100 °C": {"r²SCAN": -17.2, "PBEsol": -20.4, "RPBE": -15.8, "spread": 4.6}, "400 °C": {"r²SCAN": -3.5, "PBEsol": -5.3, "RPBE": -2.8, "spread": 2.5}}, "host_settled_by_eV": {"r²SCAN": 0.11}, "in_r²SCAN": {"with_no_vacancy": {"distance_from_the_site_Å": 0.6, "neighbours": {"N": {"count": 4, "shortest_Å": 2.07, "mean_Å": 2.15}, "Zr": {"count": 4, "shortest_Å": 2.7, "mean_Å": 3.13}}, "charge_e": 0.46, "volume_Å³": 19.7, "moment_μB": 0.0}, "at_the_start": {"neighbours": {"N": {"count": 3, "shortest_Å": 2.05, "mean_Å": 2.19}, "Si": {"count": 1, "shortest_Å": 2.48, "mean_Å": 2.48}, "Zr": {"count": 4, "shortest_Å": 2.73, "mean_Å": 2.84}}, "charge_e": -0.1, "volume_Å³": 19.5, "moment_μB": 0.0, "cell's_moment_μB": 0.6, "atoms_near": "N 0.32 -1.98 0.43; N -0.80 1.93 0.04; N -0.23 0.46 -2.37; Si 2.33 0.78 0.34; Zr 0.36 -1.14 2.45; Zr 0.38 2.09 1.73; Zr 0.53 2.29 -1.65; N -2.72 -1.06 0.65; Zr 2.27 -1.98 -0.33; N 1.90 2.54 0.32; N 1.04 0.69 3.20"}, "at_the_top": {"neighbours": {"N": {"count": 2, "shortest_Å": 1.91, "mean_Å": 1.91}, "Zr": {"count": 5, "shortest_Å": 2.83, "mean_Å": 3.2}}, "charge_e": 0.27, "volume_Å³": 22.9, "moment_μB": 0.1, "cell's_moment_μB": 0.8}, "moving_most_across_the_top": "the guest", "at_the_end": {"neighbours": {"N": {"count": 4, "shortest_Å": 1.98, "mean_Å": 2.09}, "Zr": {"count": 5, "shortest_Å": 2.71, "mean_Å": 3.16}}, "charge_e": 0.63, "volume_Å³": 17.0, "moment_μB": 0.4, "cell's_moment_μB": 0.7, "moment's_size_in_each_method_μB": {"r²SCAN": 0.4, "PBEsol": 0.2, "RPBE": 0.3}}, "jump_Å": 3.27, "neighbours_left_behind": 5, "other_atoms_that_moved_over_1_Å": ["N 1.6", "Si 1.2"], "band": [[0.0, 0.0], [0.2, 0.77], [0.8, 1.33], [1.6, 2.16], [2.2, 2.27], [3.0, 1.02], [3.2, 0.87], [3.3, 0.84], [3.2, 0.88], [3.2, 0.89], [3.3, 1.24]], "band's_warnings": ["neb_end_point"], "other_bands'_tops_eV": ["3.09"], "moved_with_spin": false, "rise_in_the_cell's_pressure_from_start_to_top_GPa": 0.56, "estimated_change_at_a_relaxed_volume_eV": {"barrier": -0.06}}, "notes_on_the_results": {"doubts": ["At the end, a host atom lies over 1 Å from its place in the hop of the host's own atom."]}}], "run_times": ["r²SCAN relaxations and elastic bands in our DFT code, for a hop into a vacancy, 4 runs (111 atoms): 23 to 46 s each on one H200.", "searches for lower electronic states, and single points in r²SCAN, PBEsol and RPBE, in our DFT code, 11 runs (111 to 112 atoms): 25 to 131 s each on one H200.", "a search for paths on the learned potential PET-MAD-S 1.6, 4 runs (111 atoms): 516 to 1,122 s each on 4 vCPUs (AMD EPYC, Intel Xeon).", "r²SCAN relaxations and elastic bands in our DFT code, for a hop into a vacancy, 4 runs (111 atoms): 774 to 4,630 s each on 16 vCPUs (AMD EPYC).", "r²SCAN relaxations in our DFT code, of a guest on the host's site, 4 runs (112 atoms): 174 to 343 s each on 8 vCPUs (AMD EPYC).", "searches for lower electronic states, and single points in r²SCAN, PBEsol and RPBE, in our DFT code, 5 runs (112 atoms): 644 to 1,385 s each on 16 vCPUs (AMD EPYC, Intel Xeon).", "r²SCAN relaxation of an element's crystal in our DFT code, 2 runs (1 to 2 atoms): 9 to 12 s each on 8 vCPUs (AMD EPYC).", "PBEsol relaxation of an element's crystal in our DFT code, 2 runs (1 to 2 atoms): 7 to 8 s each on 8 vCPUs (AMD EPYC).", "RPBE relaxation of an element's crystal in our DFT code, 2 runs (1 to 2 atoms): 9 s each on 8 vCPUs (AMD EPYC)."]}